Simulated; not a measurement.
{"formula": "Ba2IrPtSn4", "space_group": "Amm2", "property": "Mössbauer parameters", "of": {"nucleus": "119Sn"}, "method": {"name": "r²SCAN", "program": "dft", "known_error": "In our tests its isomer shifts missed 27 measured ones by 0.12 mm/s on average, and its splittings were typically a quarter off, and too large for tin(II)."}, "notes": ["The parameters are for atoms at rest. Velocities are for the γ ray of 23.87 keV. The splitting has the sign of eQVzz, for the excited level's tabulated quadrupole moment Q of −132 mb (Stone, IAEA, INDC(NDS)-0833, 2021). A site's number counts its element's sites in the structure's order.", "The isomer shift is against CaSnO₃ or SnO₂, from the density at the nucleus by a straight line that is fitted to the measured shifts of 27 sites. How well it ranks similar crystals hasn't been tested.", "Spin–orbit coupling is left out, which can move the gradients at and beside Ir, Pt and Sn. In our tests it moved some heavy elements' by next to nothing, and Bi's in Bi₂Se₃ by over half."], "values": {"sites": {"Sn1": {"isomer_shift_mm_per_s": 1.94, "quadrupole_splitting_mm_per_s": -1.07, "Vzz_1e21_V_per_m2": 12.4, "asymmetry": 0.49, "Vzz_axis": "at 90° to its shortest bond (to Ir)"}, "Sn2": {"isomer_shift_mm_per_s": 1.99, "quadrupole_splitting_mm_per_s": -0.4, "Vzz_1e21_V_per_m2": 4.82, "asymmetry": 0.14, "Vzz_axis": "at 68° to its shortest bond (to Ir)"}}, "mean_isomer_shift_mm_per_s": 1.97}, "structure": {"cell": {"a": 7.719, "b": 4.411, "c": 12.752}, "sites": [["Ba", "2a", 0, 0, 0], ["Ba", "2b", 0.5, 0, 0.1076], ["Ir", "2a", 0, 0, 0.2697], ["Pt", "2b", 0.5, 0, 0.8361], ["Sn", "4c", 0.1958, 0, 0.7195], ["Sn", "4c", 0.298, 0, 0.3877]], "relaxed_in": "r²SCAN", "starting_structure": "a calculated one from the Open Quantum Materials Database"}, "ground_state": {"method": "r²SCAN", "program": "dft", "energy_above_hull_meV_per_atom": 7, "magnetic_order": "none"}, "notes_on_the_results": {"notes": ["By Löwdin's projections, Sn1's valence shell holds 1.40 s and 2.68 p electrons, of which the p orbital along the axis of Vzz holds 0.82 electrons, and the two across it 0.93 each on average; Sn2's valence shell holds 1.42 s and 2.68 p electrons, of which the p orbital along the axis of Vzz holds 0.88 electrons, and the two across it 0.90 each on average. These counts move charge from anions to cations, so they compare only between sites with like neighbours, and to about 0.03 electron. In our tests an imbalance of under 0.2 electron followed the gradient poorly. In a few test crystals an s electron was worth about +3.6 mm/s of shift, and a p electron −0.4."]}, "run_times": {"this_property": ["r²SCAN single point with electric field gradients, 2 runs (8 atoms): 21 s (900 k-points) and 40 s (1,920 k-points) on 16 vCPUs (AMD EPYC).", "r²SCAN single point (8 atoms, 432 k-points): 61 s on 4 vCPUs (AMD EPYC).", "Together these used 20 vCPU-minutes."]}}